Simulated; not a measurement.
{"material": "amorphous Si₇₆Ca₂₄ oxynitride with 18% N", "nominal_atomic_percent": {"Ca": 9.18, "N": 11.12, "O": 50.64, "Si": 29.07}, "how_its_cells_were_made": "The learned potential PET-MAD-S 1.6 cooled 6 melts of about 100 atoms (starting temperature 3700 to 4200 K) at 82 to 93 K/ps, with its pressure corrected to DFT's, to 45% of their starting temperature, and then to 300 K in a few ps. VASP, in r²SCAN+rVV10 without spin, then relaxed each glass's atoms and volume at 0 K. Springs kept the hot anions from pairing. So fast a quench leaves more disorder than a real glass has, and the composition may really crystallise or unmix.", "cells": 6, "density": {"method": "The volume that VASP's r²SCAN+rVV10 gave after the learned potential's quench.", "known_error": "It was 4% from the measured density (root mean square) in 45 oxide glasses and dense films.", "g_per_cm3": 2.7}, "thermal_conductivity": {"method": "Calculated by the harmonic theory of Allen and Feldman, in r²SCAN+rVV10 without spin, by our plane-wave PAW DFT code. That relaxed each cell's atoms again at its volume, to 0.003 eV/Å, and found its force constants by perturbation theory, at 500 eV and Γ. They were interpolated to 4×4×4 wavevectors, with the long-ranged forces of the Born charges. A mode's diffusivity sums its couplings to the others by the heat flux, and we gave that sum's delta function a Gaussian's standard deviation of 1.4 to 1.5 meV, which is four spacings of the lower half of the modes. The modes have Bose–Einstein statistics, and the structure is frozen at every temperature. Anharmonicity, the long free paths of sound waves, any electrons' heat and a film's interfaces are left out.", "known_error": "It usually reads low, and it failed its check on films. For about 55 bulk oxide glasses at room temperature, it gave a median 0.8 of the measured value, and 0.65 to 1.1 for eight in ten. About a quarter of those were measured as diffusivities, which we multiplied by our own heat capacities. For 19 oxide and nitride films the median was 0.8 too, but that range was 0.5 to 1.6, and it predicted the changes between one laboratory's films no better than assuming none. In–Zn and In–Ga–Zn oxides read 0.45 to 0.75, and no oxide of Hf or Zr could be checked. Other temperatures are nearly unchecked, and the cold values can be much lower still, as Si₃N₄'s was at 100 K.", "numerical_tests": "In tests on three to fourteen oxide cells each, other k-points, a higher cutoff or HSE06 moved the value at 300 K by under 2%. Twice the atoms moved Al₂O₃'s by 2%, and SiO₂'s by −1 ± 8%. VASP's force constants, with our own sum, agreed within 3% in two cells.", "at_300_k_w_per_m_k": 0.9, "its_standard_error_over_the_cells": 0.02, "by_cell_at_300_k_w_per_m_k": {"1": 0.903, "2": 0.948, "3": 0.914, "4": 0.88, "5": 0.832, "6": 0.923}, "thermal_diffusivity_at_300_k_mm2_per_s": 0.462, "by_temperature_w_per_m_k": {"100 K": 0.441, "150 K": 0.62, "200 K": 0.744, "250 K": 0.834, "300 K": 0.9, "400 K": 0.991, "500 K": 1.05, "600 K": 1.08}}, "minimum_thermal_conductivity": {"method": "Cahill and Pohl's formula, for comparison, with the speeds of sound from Voigt's averages of VASP's r²SCAN+rVV10 elastic constants. For those a learned potential proposed how the ions follow a strain.", "known_error": "For about 75 oxides and nitrides, the value at 300 K was a median 1.0 times the measured one, and 0.7 to 1.6 for eight in ten. Such cells' Young's moduli average about a fifth under the measured ones, so the speeds are probably a tenth low.", "longitudinal_and_transverse_speeds_km_per_s": [6.3, 3.5], "at_300_k_w_per_m_k": 1.1, "at_high_temperature_w_per_m_k": 1.3}, "thermodynamics": {"method": "Our harmonic sums over the same r²SCAN+rVV10 modes of our DFT code, at constant volume.", "known_error": "They weren't checked against measurements. They leave out anharmonicity, expansion, the glass transition and the configurational entropy.", "heat_capacity_j_per_g_k": {"100 K": 0.26, "150 K": 0.411, "200 K": 0.535, "250 K": 0.638, "300 K": 0.722, "400 K": 0.848, "500 K": 0.932, "600 K": 0.988}, "vibrational_entropy_at_300_k_j_per_k_and_mole_of_atoms": 14.7, "zero_point_energy_mev_per_atom": 97.1}, "vibrations": {"method": "Our sums over the same harmonic r²SCAN+rVV10 modes and Allen–Feldman diffusivities of our DFT code, with the cells pooled. A participation ratio is 1 where all atoms share a mode's energy equally.", "known_error": "They weren't checked against measurements. In four cells of various glasses, VASP's wavenumbers agreed within about 5 cm⁻¹ (root mean square). So small a cell describes the lowest band poorly, and overstates a localised mode's participation ratio.", "columns": ["per cent of the modes", "their mean diffusivity in mm²/s", "per cent of the conductivity at 300 K", "their mean participation ratio at Γ", "per cent of the infrared intensity at Γ, by the Born charges of every cell"], "by_wavenumber_per_cm": {"0 to 100": [5.2, 0.898, 16.2, 0.34, 0.5], "100 to 200": [13.4, 0.638, 28.5, 0.36, 1.9], "200 to 300": [13.6, 0.501, 21.1, 0.42, 3.5], "300 to 400": [12.9, 0.397, 14.2, 0.47, 4.8], "400 to 500": [12.3, 0.34, 10.0, 0.45, 10.2], "500 to 600": [6.3, 0.251, 3.2, 0.38, 4.1], "600 to 700": [5.4, 0.251, 2.2, 0.31, 4.2], "700 to 800": [6.6, 0.208, 1.8, 0.26, 6.3], "800 to 900": [5.0, 0.122, 0.6, 0.15, 12.4], "900 to 1000": [6.3, 0.147, 0.7, 0.15, 19.5], "1000 to 1100": [7.3, 0.23, 1.0, 0.19, 21.0], "1100 to 1200": [4.5, 0.215, 0.4, 0.12, 9.2], "1200 to 1300": [1.0, 0.12, 0.0, 0.04, 1.8], "1300 to 1400": [0.2, 0.055, 0.0, 0.02, 0.6]}}, "dielectric_response": {"method": "Perturbation theory in r²SCAN+rVV10 by our DFT code, on a shifted 2×2×2 mesh, with the ions' part from the harmonic modes at Γ. One soft mode can dominate that part in a cell, so these are medians over every cell.", "known_error": "These weren't themselves checked against measurements. In 356 oxide cells both constants were a median 2% above those of a method in VASP, whose static constant erred by about 25% against measured oxides. That one was 1.6 to 1.8 times too high for five of nine films with much La or Zr, and only 0.4 to 0.6 of the four highest measured constants, those of Nb₂O₅, SrTa₂O₆, LaLuO₃ and a bismuth borate.", "electronic_dielectric_constant": 2.74, "static_dielectric_constant": 7.17, "mean_born_charges_e": {"Ca": 2.38, "N": -2.08, "O": -1.78, "Si": 3.15}}, "run_times": ["r²SCAN+rVV10 relaxation, perturbation theory with a field and Allen–Feldman sums in our DFT code, 6 runs (97 to 104 atoms): 367 to 491 s each on 16 vCPUs (AMD EPYC)."]}